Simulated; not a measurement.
{"formula": "HgCd3Cl8", "space_group": "R-3m", "property": "band gap", "method": {"name": "HSE06, without phonons or spin–orbit coupling, but for the values that name the coupling", "program": "dft", "known_error": "In our tests on 31 oxides and halides of Zn, Cd, Ga, In, Ge, Sn or Sb, HSE06's gap was nearly always narrower than the measured one, by 0.55 eV on average."}, "notes": ["The change that spin–orbit coupling makes to the gap is from HSE06 made self-consistent with it."], "values": {"band_gap_eV": 3.78, "gap_type": "direct", "valence_top_at": "Γ", "conduction_bottom_at": "Γ", "least_direct_gap_eV": 3.78, "band_gap_with_spin_orbit_eV": 3.73, "least_direct_gap_with_spin_orbit_eV": 3.73}, "structure": {"cell": {"a": 7.7, "c": 17.432}, "sites": [["Hg", "3a", 0, 0, 0], ["Cd", "9e", 0.5, 0, 0], ["Cl", "6c", 0, 0, 0.2511], ["Cl", "18h", 0.1641, 0.8359, 0.5838]], "relaxed_in": "r²SCAN+rVV10", "starting_structure": "a calculated one from the Alexandria database"}, "ground_state": {"method": "r²SCAN+rVV10", "program": "dft", "energy_above_hull_meV_per_atom": 8, "band_gap_eV": 2.9, "band_gap_with_spin_orbit_eV": 2.86, "magnetic_order": "none"}, "run_times": {"this_property": ["HSE06 single point with band energies (12 atoms, 50 k-points, bands at 2 k-points): 37 s on 16 vCPUs (Intel Xeon).", "HSE06 single point (12 atoms, 16 k-points): 11 s on 16 vCPUs (Intel Xeon).", "HSE06+SOC single point (12 atoms, 16 k-points): 69 s on 16 vCPUs (Intel Xeon).", "Together these used 31 vCPU-minutes."]}}